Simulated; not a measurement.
{"formula": "Li3PO4", "space_group": "Pnma", "property": "Bader charges", "method": {"name": "r²SCAN, with Bader's analysis of the density", "program": "our DFT code", "known_error": "In our tests on over 100 crystals, our DFT code's and VASP's mean charges of an element differed by 0.01 e in the median, and by about 0.3 e at most, in perchlorates, where our DFT code's match a calculation with all the electrons."}, "notes": ["A Bader charge is not an oxidation state: in a salt it's usually smaller, and in an alloy it also counts how the atoms share the space.", "Our own script averages the atoms' charges, and gives any maximum of the density on a bond between two like atoms of a non-metal or metalloid to those atoms.", "The remaining notes are on the crystal's structure and ground state.", "The gap in r²SCAN is typically 20 to 30% too narrow, by our tests."], "structure": {"cell": {"a": 10.444, "b": 6.092, "c": 4.906}, "sites": [["Li", "4c", 0.076, 0.25, 0.2024], ["Li", "8d", 0.1639, 0.5018, 0.8033], ["P", "4c", 0.4118, 0.25, 0.8089], ["O", "4c", 0.051, 0.25, 0.7951], ["O", "4c", 0.4109, 0.25, 0.1241], ["O", "8d", 0.1586, 0.5428, 0.2053]], "relaxed_in": "r²SCAN", "starting_structure": "a measured one from the Crystallography Open Database"}, "values": {"mean_charges_e": {"Li": 0.9, "P": 3.87, "O": -1.64}, "mean_basin_volumes_Å3": {"Li": 3.0, "P": 2.8, "O": 16.6}}, "ground_state": {"method": "r²SCAN", "program": "our DFT code", "energy_above_hull_meV_per_atom": 0, "magnetic_order": "none"}, "run_times": {"this_property": ["Our DFT code, r²SCAN single point with Bader charges (32 atoms, 120 k-points): 13 s on 16 vCPUs (AMD EPYC)."]}}